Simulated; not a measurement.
{"formula": "SrLaAsTe", "space_group": "R3m", "property": "Seebeck coefficient against doping and temperature", "of": {"carriers": "electrons"}, "method": {"name": "Boltzmann equation at a constant relaxation time, on r²SCAN's bands with spin–orbit coupling and without rVV10", "program": "The DFT code and BoltzTraP2 26.3.1", "known_error": "In our tests on 18 doped crystals with gaps under 1 eV in r²SCAN, it missed 76 measured coefficients by 24 μV/K in the median, and nine in ten by under 100."}, "notes": ["BoltzTraP2 interpolated the bands from 196 k-points that symmetry leaves distinct, and misses further points near the edges by about 2 meV.", "Each mass is that of one parabolic band with as many electrons and the same conductivity or Seebeck coefficient. Those are of the electrons alone, and count the undoped crystal's own among them.", "The values without an axis are for grains of all orientations side by side.", "While one sign of carrier conducts, the coefficient depends on how the relaxation time changes with energy, and not on its length. The second set of values has scattering in proportion to the density of states, which in doped crystals missed measurements by more, nearly always falling short, and sometimes had the wrong sign.", "The highest power factor is sought among the dopings of 10¹⁷ to 10²¹ per cm³ that give the coefficient the carriers' own sign, and leave the Fermi level within 0.5 eV of the gap.", "Doping only moves the Fermi level in the static crystal's bands, which is crude at 10²¹ per cm³. Phonon drag and polarons are left out, and whether the crystal can be so doped or so heated isn't calculated.", "The remaining notes are on the crystal's structure and ground state.", "Without spin–orbit coupling, a narrow gap in r²SCAN+rVV10 of a compound of Sb, Te, Hg or Tl can be too wide as well as too narrow.", "With spin–orbit coupling a gap in r²SCAN+rVV10 is usually too narrow, so it needn't be nearer the real one than the gap without."], "caution": "Some of these results are doubtful; see the notes after them.", "values": {"net_doping_per_cm3": [1e+18, 1e+19, 1e+20, 1e+21], "seebeck_coefficient_microvolt_per_K": {"300 K": [-498, -302, -126, -32], "600 K": [-588, -390, -201, -63], "900 K": [-602, -443, -250, -91]}, "seebeck_coefficient_with_scattering_by_density_of_states_microvolt_per_K": {"300 K": [-448, -254, -90, -16], "600 K": [-537, -340, -156, -33], "900 K": [-537, -391, -200, -51]}, "seebeck_coefficient_by_axis_microvolt_per_K": {"a": {"300 K": [-498, -302, -126, -32], "600 K": [-588, -390, -201, -63], "900 K": [-602, -443, -250, -91]}, "c": {"300 K": [-497, -301, -126, -32], "600 K": [-588, -390, -201, -64], "900 K": [-602, -443, -251, -92]}}, "conductivity_over_relaxation_time_1e18_per_ohm_m_s": {"300 K": [0.073, 0.73, 7.1, 59], "600 K": [0.069, 0.69, 6.8, 59], "900 K": [0.071, 0.66, 6.5, 57]}, "conductivity_over_relaxation_time_by_axis_1e18_per_ohm_m_s": {"a": {"300 K": [0.073, 0.73, 7.1, 59], "600 K": [0.069, 0.69, 6.8, 58], "900 K": [0.07, 0.66, 6.5, 57]}, "c": {"300 K": [0.074, 0.73, 7.1, 60], "600 K": [0.07, 0.7, 6.9, 59], "900 K": [0.071, 0.67, 6.6, 58]}}, "undoped_seebeck_coefficient_microvolt_per_K": {"600 K": -249, "900 K": -220}, "undoped_seebeck_coefficient_with_scattering_by_density_of_states_microvolt_per_K": {"600 K": 64, "900 K": -82}, "undoped_seebeck_coefficient_by_axis_microvolt_per_K": {"a": {"600 K": -248, "900 K": -223}, "c": {"600 K": -252, "900 K": -216}}, "undoped_conductivity_over_relaxation_time_1e18_per_ohm_m_s": {"600 K": 0.00048, "900 K": 0.022}, "undoped_conductivity_over_relaxation_time_by_axis_1e18_per_ohm_m_s": {"a": {"600 K": 0.00048, "900 K": 0.022}, "c": {"600 K": 0.00049, "900 K": 0.022}}, "undoped_carriers_of_each_sign_per_cm3": {"600 K": 4300000000000000.0, "900 K": 2.1e+17}, "fermi_level_above_the_conduction_band_bottom_eV": {"300 K": [-0.09, -0.02, 0.06, 0.32], "600 K": [-0.23, -0.1, 0.03, 0.31], "900 K": [-0.38, -0.21, -0.01, 0.3]}, "conductivity_mass_in_electron_masses": {"300 K": [0.39, 0.39, 0.4, 0.47], "600 K": [0.41, 0.41, 0.41, 0.48], "900 K": [0.43, 0.43, 0.43, 0.49]}, "seebeck_mass_in_electron_masses": {"300 K": [1.0, 1.0, 1.0, 1.1], "600 K": [1.0, 1.0, 1.0, 1.1], "900 K": [1.0, 1.0, 1.1, 1.1]}, "highest_power_factor_over_relaxation_time_1e10_W_per_m_K2_s": {"300 K": 11, "600 K": 30, "900 K": 53}, "doping_at_that_power_factor_per_cm3": {"300 K": 9e+19, "600 K": 2e+20, "900 K": 4e+20}, "seebeck_coefficient_at_that_power_factor_microvolt_per_K": {"300 K": -133, "600 K": -138, "900 K": -141}, "gap_of_these_bands_eV": 0.98}, "structure": {"cell": {"a": 4.511, "c": 22.513}, "sites": [["Sr", "3a", 0, 0, 0], ["La", "3a", 0, 0, 0.4833], ["As", "3a", 0, 0, 0.7485], ["Te", "3a", 0, 0, 0.241]], "relaxed_in": "r²SCAN+rVV10", "starting_structure": "a calculated one from the Alexandria database"}, "ground_state": {"method": "r²SCAN+rVV10", "program": "dft", "energy_above_hull_meV_per_atom": 73, "magnetic_order": "none"}, "notes_on_the_results": {"notes": ["The undoped crystal's own electrons and holes change the coefficient by 10 μV/K or more up to 10¹⁸ per cm³ at 900 K, and the second set's often at heavier doping and lower temperature too. Those values hang on the gap, and on giving electrons and holes the same relaxation time. r²SCAN usually makes a gap too narrow. HSE06 gives these bands a gap of 1.12 eV.", "The bands have a gap of 0.98 eV, against a gap of 1.14 eV without spin–orbit coupling. r²SCAN puts empty f bands too low and filled ones too high, so these results would be unreliable if the narrow f bands of La lay near a band edge, which this calculation doesn't tell.", "Within 0.3 eV of their bottom, the conduction bands have minima at the zone-boundary point k = (0, 0.5, 1) (3 valleys). Here k is in the reciprocal axes of the conventional cell. Valleys with a barrier of under 15 meV between them count as one.", "The undoped values hang on the gap, and the coefficient above all on the assumption that electrons and holes have the same relaxation time. At 600 K the two sets disagree even in its sign, so the bands alone don't settle it. At 600 K they hold only for a perfect crystal, since a real one's defects can outnumber so few carriers. At 300 K the gap is too wide for the sums to give them."]}, "run_times": {"this_property": ["r²SCAN single point, 2 runs (4 atoms): 7 s (64 k-points) and 13 s (256 k-points) on 4 vCPUs (AMD EPYC).", "r²SCAN single point with band energies, 2 runs (4 atoms, 64 k-points): 7 s (bands at 8 k-points) and 10 s (bands at 68 k-points) on 4 vCPUs (AMD EPYC).", "r²SCAN+SOC single point with band energies (4 atoms, 64 k-points, bands at 35 k-points): 23 s on 4 vCPUs (Intel Xeon).", "r²SCAN+SOC single point with band energies, 2 runs (4 atoms, 64 k-points): 12 s (bands at 102 k-points) and 17 s (bands at 99 k-points) on 16 vCPUs (Intel Xeon).", "BoltzTraP2, band interpolation and Boltzmann transport (4 atoms, 8 bands, 196 irreducible k-points): 8 s on 4 vCPUs (Intel Xeon).", "BoltzTraP2, band interpolation and search for valleys (4 atoms, 8 bands, 196 irreducible k-points): 4 s on 4 vCPUs (Intel Xeon).", "Together these used 13 vCPU-minutes."]}}